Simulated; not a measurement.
{"formula": "Y2CoIn8", "space_group": "P4/mmm", "property": "vacancy", "of": {"defect": "Co vacancy", "charge": 0}, "method": {"name": "r²SCAN supercell, relaxed in a fixed cell", "program": "dft", "known_error": "In 25 pure metals the vacancy's energy was 0.3 eV from the measured one on average and up to 1.1 eV off; no alloy or metallic compound was checked, and of magnetic compounds only two oxides, whose O vacancies were 0.3 and 0.9 eV too high."}, "notes": ["It is in an antiferromagnetic supercell of 66 atoms that repeats every 10.2 Å.", "In the compound the chemical potential of Co is at most its element's, and wherever it is lower, the vacancy costs less by as much."], "caution": "The crystal's structure or ground state is in some doubt; see the notes after the results.", "structure": {"cell": {"a": 4.566, "c": 12.095}, "sites": [["Y", "2g", 0, 0, 0.3067], ["Co", "1a", 0, 0, 0], ["In", "2e", 0, 0.5, 0.5], ["In", "2h", 0.5, 0.5, 0.3061], ["In", "4i", 0, 0.5, 0.1184]], "relaxed_in": "r²SCAN", "starting_structure": "a calculated one from the Materials Project"}, "values": {"formation_energy_with_its_atom_put_in_its_element_eV": 0.26, "the_same_with_no_atom_moved_eV": 0.32, "element_as": "ferromagnetic fcc Co (space group Fm-3m, lower in r²SCAN than its usual form)", "change_of_net_moment_muB": 0.4}, "ground_state": {"method": "r²SCAN", "program": "dft", "energy_above_hull_meV_per_atom": 0, "magnetic_order": "antiferromagnetic", "kind_of_order_is_decided_in_this_method": false}, "notes_on_the_results": {"notes": ["Relaxing moves the nearest atoms: 8 In by 0.01 Å inwards.", "A learned potential (PET-OMat) gave DFT its first guess, and found no other low minimum by pushing the atoms around this vacancy.", "The remaining notes are on the crystal's structure and ground state.", "The magnetic order is undecided, since the lowest states are too close to rank with confidence. Only some starts reach its moments, and DFT often gives such a metal moments that the real one lacks, so this one's may not be real."]}, "run_times": {"this_property": ["The learned potential PET-OMat, relaxations of a supercell with a vacancy (65 atoms, 1 defect position): 21 s on 16 vCPUs (AMD EPYC).", "r²SCAN relaxation in a fixed cell, 3 runs (12 k-points, spin-polarised, 4 steps): from 2.4 min (65 atoms) to 2.9 min (66 atoms) on 16 vCPUs (AMD EPYC), summing to 7.8 min.", "r²SCAN single point, 6 runs (spin-polarised): from 45 s (22 atoms, 36 k-points) to 12 min (65 atoms, 100 k-points) on 16 vCPUs (AMD EPYC), summing to 20 min.", "Together these used 7.5 vCPU-hours.", "Its runs, timed or not, include those on the perfect crystal, but not any shared ones behind its element's energy."]}}